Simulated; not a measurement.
{"formula": "UPtGe", "space_group": "Pnma", "property": "orbital make-up of the electronic states", "method": {"name": "r²SCAN, with Löwdin's projections of the states", "program": "our DFT code", "known_error": "In our tests on 61 crystals, our DFT code and VASP agreed within 0.05 eV on a centre and 1 point on a share nine times in ten, but another choice of orbitals often changes a share by 10 to 60% of itself, and typically moves a centre by 0.1 eV, or by 0.3 for an early metal's d and 0.7 for a metal's p."}, "notes": ["Our DFT code projects the states on free atoms' orbitals, made orthogonal by Löwdin's method, and our own script averages over energy, so counts and shares are approximate.", "A shell's centre is the mean energy of the middle 80% of its filled states, over all its element's atoms, and its marks are the means around their 10% and 90% points. Its count includes its share of the bonds, so a formally empty shell has one too.", "Energies are from the Fermi level, and states are counted down to −12 eV, or −17 for U 6d, Ge 4s and Ge 4p. A shell may have gaps between its marks, so its centre is a mean and needn't be a level. Weight in a distant band can pull a mark far out, and the centre too.", "In reality the 5f states of U are much changed by spin–orbit coupling and by correlation, which are left out, so their figures are only a rough guide.", "Densities of states are of both spins, and are converged to about 5%, except beside narrow peaks and in dips. Those at the Fermi level are averaged over about 0.1 eV, so beside a steep edge they take in its tail.", "The rest of the states lies in shells that aren't named, such as most elements' outer s, or in no orbital, as between the atoms. Most metals' empty p shells aren't projected on, so their neighbours' counts and shares take in part of that weight.", "The d shell of U is wide enough to take in part of the neighbours' states, so its weight in the filled states and at the Fermi level can be too high.", "These states are calculated without spin–orbit coupling, which would split Pt 5d.", "The remaining notes are on the crystal's structure and ground state.", "A partly filled 5f shell has several states in r²SCAN, and a calculation can end in one that is up to 0.1 eV per atom above the lowest, with another gap and another ranking of the magnetic orders. In our tests, r²SCAN's volumes for metals with moments on uranium ran from 4% too small to 7% too large.", "DFT can miss strong correlation in the 5f bands of uranium, so the real states at the Fermi level may be quite different.", "r²SCAN can give a metal moments that are too large, or that the real one lacks, and can choose the wrong order."], "caution": "The crystal's structure or ground state is in some doubt; see the notes after the results.", "structure": {"cell": {"a": 7.203, "b": 4.457, "c": 7.508}, "sites": [["U", "4c", 0.0078, 0.25, 0.2145], ["Pt", "4c", 0.2843, 0.25, 0.92], ["Ge", "4c", 0.1966, 0.25, 0.5881]], "relaxed_in": "r²SCAN", "starting_structure": "a calculated one from the Materials Project"}, "values": {"filled_shells": {"U 6d": {"electrons_per_atom": 2.6, "centre_eV": -3.45, "lower_mark_eV": -8.3, "upper_mark_eV": -0.7}, "U 5f": {"electrons_per_atom": 3.0, "centre_eV": -0.79, "lower_mark_eV": -2.7, "upper_mark_eV": -0.2}, "Pt 5d": {"electrons_per_atom": 8.8, "centre_eV": -4.07, "lower_mark_eV": -5.4, "upper_mark_eV": -2.3}, "Ge 4s": {"electrons_per_atom": 1.3, "centre_eV": -9.13, "lower_mark_eV": -10.2, "upper_mark_eV": -3.4}, "Ge 4p": {"electrons_per_atom": 2.8, "centre_eV": -3.31, "lower_mark_eV": -5.9, "upper_mark_eV": -0.8}}, "states_at_the_fermi_level_per_eV_per_atom": 0.56, "mean_states_per_eV_per_atom_in_ranges_from_the_fermi_level": {"−1.5 to 0 eV": 1.01, "−0.3 to 0 eV": 0.6, "0 to 0.3 eV": 0.59, "0 to 1.5 eV": 1.28}, "shares_at_the_fermi_level_percent": {"U 5f": 66, "U 6d": 13, "Pt 5d": 9, "Ge 4p": 9, "Ge 4s": 1, "the rest": 3}, "states_at_the_fermi_level_per_eV_per_atom_of_its_element": {"U 6d": 0.22, "U 5f": 1.11, "Pt 5d": 0.15, "Ge 4s": 0.01, "Ge 4p": 0.15}}, "ground_state": {"method": "r²SCAN", "program": "our DFT code", "energy_above_hull_meV_per_atom": 0, "magnetic_order": "antiferromagnetic"}, "notes_on_the_results": {"notes": ["Within 1.5 eV of the Fermi level the density of states, per eV and atom and averaged over about 0.1 eV, is highest (1.98) at +1.25 eV. Within 1.5 eV of the Fermi level it is lowest (0.46) at +0.30 eV.", "The remaining notes are on the crystal's structure and ground state.", "The ground state's moments on uranium are the spins alone, without the orbital moments that spin–orbit coupling brings. The real moments on uranium, and their order, may be quite different, and in many such metals they vanish."]}, "run_times": {"this_property": ["Our DFT code, r²SCAN single point with density of states (24 atoms, 100 k-points, 648-point k-mesh for the density of states, spin-polarised): 3.7 min on 16 vCPUs (AMD EPYC)."]}}